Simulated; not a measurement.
{"formula": "Pr2Ta2O7Cl2", "space_group": "C2/m", "property": "infrared spectrum", "method": {"name": "r²SCAN, from the harmonic vibrations at Γ and the Born charges", "program": "our DFT code", "known_error": "In our tests of r²SCAN on 200 measured infrared and Raman lines of 41 crystals, half of the frequencies were within 1.6% and nine in ten within 7%, soft ones worst, but no intensity was compared with a measurement; none of those tests used our PAW files with 4f in the core."}, "notes": ["By symmetry, the optical modes are 12Ag + 6Bg, seen in Raman spectra alone; and 6Au + 12Bu, seen in infrared spectra alone.", "Only a few kinds of bond are examined in naming a mode's motion, so it may also stretch others.", "The lines are at their harmonic, transverse frequencies. Stability away from Γ wasn't calculated. Intensities are areas, averaged over directions and for a mole of the formula as it's written. A relative one has the largest as 100, and is null where symmetry forbids the line. Brackets give the direction of the field that is absorbed. Only the main shares of the kinetic energy are given.", "The values leave out spin–orbit coupling.", "The remaining notes are on the crystal's structure and ground state.", "Pr is calculated as trivalent, with its 4f electrons held in the core, so their moment and levels are left out. Its PAW file is pslibrary's, regenerated with an added f projector that was set by agreement with VASP.", "Pr's filled 4f level can really lie above the anions' bands, and narrow the gap greatly.", "The gap in r²SCAN is usually too narrow, unless a real 4f level lies inside it.", "The ground state's values with spin–orbit coupling are our DFT code's without it, plus the changes that VASP finds in r²SCAN, since our DFT code can't add it with our PAW files that hold 4f electrons in the core."], "structure": {"cell": {"a": 15.475, "b": 3.936, "c": 6.938, "beta": 113.48}, "sites": [["Pr", "4i", 0.3093, 0, 0.3353], ["Ta", "4i", 0.0342, 0, 0.2967], ["O", "2a", 0, 0, 0], ["O", "4i", 0.0802, 0, 0.6518], ["O", "4i", 0.1729, 0, 0.4278], ["O", "4i", 0.4565, 0, 0.6665], ["Cl", "4i", 0.3224, 0, 0.9326]], "relaxed_in": "r²SCAN", "starting_structure": "a calculated one from the Materials Project"}, "values": {"infrared_active_lines": 18, "strongest_line_cm-1": 217, "its_intensity_km_per_mol": 3326, "total_intensity_km_per_mol": 16182, "highest_polar_longitudinal_frequency_cm-1": 902, "lines": [{"frequency_cm-1": 61, "symmetry": "Bg", "relative_intensity": null, "raman_active": true, "kinetic_energy": "Ta 94%"}, {"frequency_cm-1": 95, "symmetry": "Au (∥ b)", "relative_intensity": 15, "raman_active": false, "kinetic_energy": "Ta 54%, Pr 31%"}, {"frequency_cm-1": 100, "symmetry": "Bu (⊥ b)", "relative_intensity": 0, "raman_active": false, "kinetic_energy": "Ta 46%, Pr 43%"}, {"frequency_cm-1": 118, "symmetry": "Ag", "relative_intensity": null, "raman_active": true, "kinetic_energy": "Pr 69%, Ta 26%"}, {"frequency_cm-1": 120, "symmetry": "Bg", "relative_intensity": null, "raman_active": true, "kinetic_energy": "Pr 87%"}, {"frequency_cm-1": 129, "symmetry": "Ag", "relative_intensity": null, "raman_active": true, "kinetic_energy": "Pr 57%, Ta 22%"}, {"frequency_cm-1": 165, "symmetry": "Bu (⊥ b)", "relative_intensity": 0, "raman_active": false, "kinetic_energy": "Cl 66%, Ta 20%"}, {"frequency_cm-1": 171, "symmetry": "Au (∥ b)", "relative_intensity": 10, "raman_active": false, "kinetic_energy": "Cl 72%, Pr 26%"}, {"frequency_cm-1": 184, "symmetry": "Ag", "relative_intensity": null, "raman_active": true, "kinetic_energy": "Ta 36%, Pr 32%, Cl 19%"}, {"frequency_cm-1": 186, "symmetry": "Bu (⊥ b)", "relative_intensity": 22, "raman_active": false, "kinetic_energy": "Pr 41%, Cl 24%, O 23%"}, {"frequency_cm-1": 195, "symmetry": "Bg", "relative_intensity": null, "raman_active": true, "kinetic_energy": "Cl 93%"}, {"frequency_cm-1": 209, "symmetry": "Ag", "relative_intensity": null, "raman_active": true, "kinetic_energy": "Cl 77%"}, {"frequency_cm-1": 213, "symmetry": "Bu (⊥ b)", "relative_intensity": 33, "raman_active": false, "kinetic_energy": "Cl 36%, Pr 35%, O 27%"}, {"frequency_cm-1": 217, "symmetry": "Au (∥ b)", "relative_intensity": 100, "raman_active": false, "kinetic_energy": "O 84%"}, {"frequency_cm-1": 225, "symmetry": "Bu (⊥ b)", "relative_intensity": 9, "raman_active": false, "kinetic_energy": "O 61%, Cl 35%"}, {"frequency_cm-1": 225, "symmetry": "Ag", "relative_intensity": null, "raman_active": true, "kinetic_energy": "Cl 65%, Ta 22%"}, {"frequency_cm-1": 234, "symmetry": "Ag", "relative_intensity": null, "raman_active": true, "kinetic_energy": "Ta 53%, Cl 20%, Pr 16%"}, {"frequency_cm-1": 255, "symmetry": "Bu (⊥ b)", "relative_intensity": 6, "raman_active": false, "kinetic_energy": "O 93%"}, {"frequency_cm-1": 295, "symmetry": "Au (∥ b)", "relative_intensity": 19, "raman_active": false, "kinetic_energy": "O 98%"}, {"frequency_cm-1": 297, "symmetry": "Bg", "relative_intensity": null, "raman_active": true, "kinetic_energy": "O 100%"}, {"frequency_cm-1": 303, "symmetry": "Ag", "relative_intensity": null, "raman_active": true, "kinetic_energy": "O 89%"}, {"frequency_cm-1": 323, "symmetry": "Ag", "relative_intensity": null, "raman_active": true, "kinetic_energy": "O 83%"}, {"frequency_cm-1": 326, "symmetry": "Bu (⊥ b)", "relative_intensity": 5, "raman_active": false, "kinetic_energy": "O 96%"}, {"frequency_cm-1": 349, "symmetry": "Au (∥ b)", "relative_intensity": 1, "raman_active": false, "kinetic_energy": "O 99%"}, {"frequency_cm-1": 356, "symmetry": "Bg", "relative_intensity": null, "raman_active": true, "kinetic_energy": "O 99%"}, {"frequency_cm-1": 374, "symmetry": "Ag", "relative_intensity": null, "raman_active": true, "kinetic_energy": "O 94%"}, {"frequency_cm-1": 380, "symmetry": "Bu (⊥ b)", "relative_intensity": 23, "raman_active": false, "kinetic_energy": "O 82%"}, {"frequency_cm-1": 411, "symmetry": "Bu (⊥ b)", "relative_intensity": 44, "raman_active": false, "kinetic_energy": "O 92%"}, {"frequency_cm-1": 460, "symmetry": "Ag", "relative_intensity": null, "raman_active": true, "kinetic_energy": "O 94%", "motion": "stretches Ta–O"}, {"frequency_cm-1": 500, "symmetry": "Bu (⊥ b)", "relative_intensity": 78, "raman_active": false, "kinetic_energy": "O 92%", "motion": "stretches Ta–O"}, {"frequency_cm-1": 541, "symmetry": "Bg", "relative_intensity": null, "raman_active": true, "kinetic_energy": "O 100%", "motion": "stretches Ta–O"}, {"frequency_cm-1": 563, "symmetry": "Au (∥ b)", "relative_intensity": 53, "raman_active": false, "kinetic_energy": "O 100%", "motion": "stretches Ta–O"}, {"frequency_cm-1": 626, "symmetry": "Ag", "relative_intensity": null, "raman_active": true, "kinetic_energy": "O 97%", "motion": "stretches Ta–O"}, {"frequency_cm-1": 632, "symmetry": "Bu (⊥ b)", "relative_intensity": 42, "raman_active": false, "kinetic_energy": "O 98%", "motion": "stretches Ta–O"}, {"frequency_cm-1": 693, "symmetry": "Ag", "relative_intensity": null, "raman_active": true, "kinetic_energy": "O 98%", "motion": "stretches Ta–O"}, {"frequency_cm-1": 852, "symmetry": "Bu (⊥ b)", "relative_intensity": 27, "raman_active": false, "kinetic_energy": "O 99%", "motion": "stretches Ta–O"}]}, "ground_state": {"method": "r²SCAN", "program": "our DFT code", "energy_above_hull_meV_per_atom": 0, "magnetic_order_without_4f_moments": "none"}, "notes_on_the_results": {"notes": ["The Born charges, as means over directions and each element's atoms, are 4.04 for Pr, 7.01 for Ta, −2.81 for O and −1.23 for Cl. A line's dipole needn't follow from the mean Born charges, since their principal values run from −6.74 to −1.01 for O and from −1.61 to −0.88 for Cl."]}, "run_times": {"this_property": ["Our DFT code, r²SCAN DFPT Γ-point phonons, permittivity and Born charges with their ground state (13 atoms, 48 k-points, 96-point k-mesh for the field's response in a reduced basis, 720-point k-mesh for the sum of the electric susceptibility): 5.9 min on 16 vCPUs (AMD EPYC)."]}}